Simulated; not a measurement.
{"series": "Responses to fields and strains: HfO2 with 4 X on cation sites and 2 anion vacancies, in a cell of 32 formula units, with the dopants in quasi-random arrangement 2, stress-free", "what_changes": "the element X", "about": "These values are gathered from the members' own records, and the series may have further members that aren't given here. A pair of members is compared in the methods that have both. The methods disagree on it if two put it in opposite orders, each by more than any stated margin, and it's otherwise too close to tell if one is within that margin. Signs are counted likewise. A percentage is null where the mean size is within the margin. Agreement between methods doesn't show that they're right.", "quantities": [{"quantity": "the polar phase's mean static permittivity", "methods_and_checks": ["DFT, for one domain at 0 K, from structures that the learned potential PET-MAD proposed. Each functional has its own relaxations. Against measurements, the static permittivity of stress-free cells in r²SCAN+rVV10 had errors of −31 to +145% (8 values) in HfO2 and its alloys and −11 to +27% (6 values) in ZrO2 and its alloys."], "members": [{"member": "Al", "r²SCAN+rVV10": 21.3, "r²SCAN": 21.9, "PBEsol": 22.6, "LDA": 22.3, "HSE06": 21.2}, {"member": "Y", "note": "In LDA and HSE06 the polar cell lies 26 to 37% of the way from the pure phase to the tetragonal phase, so its piezoelectric constants can be far from an undistorted one's. Of two searches for the stress-free polar phase, before any neutral vacancy was added, the less distorted cell was kept, which lay 23% of the way to another phase or variant. The other, at 37%, was 10 meV per formula unit lower in r²SCAN+rVV10.", "r²SCAN+rVV10": 24.1, "r²SCAN": 24.0, "PBEsol": 25.5, "LDA": 24.3, "HSE06": 23.9}, {"member": "La", "note": "In r²SCAN, PBEsol, LDA and HSE06 the polar cell lies 27 to 30% of the way from the pure phase to the tetragonal phase, so its piezoelectric constants can be far from an undistorted one's. Of two searches for the stress-free polar phase, before any neutral vacancy was added, the less distorted cell was kept, which lay 24% of the way to another phase or variant. The other, at 34%, was 24 meV per formula unit lower in r²SCAN+rVV10.", "r²SCAN+rVV10": 32.9, "r²SCAN": 29.3, "PBEsol": 28.3, "LDA": 26.8, "HSE06": 26.6}], "agreement": {"margin": 0.3, "all methods": {"on_each_member's_sign": {"agree": 3, "disagree": 0}, "on_each_pair's_order": {"agree": 3, "disagree": 0}}, "r²SCAN against r²SCAN+rVV10": {"on_each_member's_sign": {"agree": 3, "disagree": 0}, "on_each_pair's_order": {"agree": 3, "disagree": 0}, "mean_difference": -1.03, "mean_absolute_difference_as_percent_of_the_mean_size": 5.5, "mean_absolute_difference_in_changes_between_members_as_percent_of_their_mean_size": 36.2}, "PBEsol against r²SCAN+rVV10": {"on_each_member's_sign": {"agree": 3, "disagree": 0}, "on_each_pair's_order": {"agree": 3, "disagree": 0}, "mean_difference": -0.633, "mean_absolute_difference_as_percent_of_the_mean_size": 9.3, "mean_absolute_difference_in_changes_between_members_as_percent_of_their_mean_size": 51.7}, "LDA against r²SCAN+rVV10": {"on_each_member's_sign": {"agree": 3, "disagree": 0}, "on_each_pair's_order": {"agree": 3, "disagree": 0}, "mean_difference": -1.63, "mean_absolute_difference_as_percent_of_the_mean_size": 9.3, "mean_absolute_difference_in_changes_between_members_as_percent_of_their_mean_size": 61.2}, "HSE06 against r²SCAN+rVV10": {"on_each_member's_sign": {"agree": 3, "disagree": 0}, "on_each_pair's_order": {"agree": 3, "disagree": 0}, "mean_difference": -2.2, "mean_absolute_difference_as_percent_of_the_mean_size": 8.4, "mean_absolute_difference_in_changes_between_members_as_percent_of_their_mean_size": 53.4}}}, {"quantity": "the polar phase's e33, in C/m²", "methods_and_checks": ["DFT, for one domain at 0 K, from structures that the learned potential PET-MAD proposed. Each functional has its own relaxations. Signs are for an axis along the polarisation, as counted from the fluorite structure. This quantity wasn't checked against measurements in HfO2 or ZrO2."], "members": [{"member": "Al", "r²SCAN": -1.34, "LDA": -1.77, "HSE06": -1.26}, {"member": "Y", "note": "In LDA and HSE06 the polar cell lies 26 to 37% of the way from the pure phase to the tetragonal phase, so its piezoelectric constants can be far from an undistorted one's. Of two searches for the stress-free polar phase, before any neutral vacancy was added, the less distorted cell was kept, which lay 23% of the way to another phase or variant. The other, at 37%, was 10 meV per formula unit lower in r²SCAN+rVV10.", "r²SCAN": -0.83, "PBEsol": -0.83, "LDA": -0.32, "HSE06": -0.65}, {"member": "La", "note": "In r²SCAN, PBEsol, LDA and HSE06 the polar cell lies 27 to 30% of the way from the pure phase to the tetragonal phase, so its piezoelectric constants can be far from an undistorted one's. Of two searches for the stress-free polar phase, before any neutral vacancy was added, the less distorted cell was kept, which lay 24% of the way to another phase or variant. The other, at 34%, was 24 meV per formula unit lower in r²SCAN+rVV10.", "r²SCAN": -1.74, "PBEsol": -1.06, "LDA": -0.97, "HSE06": -0.97}]}, {"quantity": "the polar phase's d33 with its plane clamped, in pm/V", "methods_and_checks": ["DFT, for one domain at 0 K, from structures that the learned potential PET-MAD proposed. Each functional has its own relaxations. Signs are for an axis along the polarisation, as counted from the fluorite structure. This quantity wasn't checked against measurements in HfO2 or ZrO2."], "members": [{"member": "Al", "note": "Its own record lists a doubt. The polar phase's softest strain has a modulus of 43 GPa in r²SCAN+rVV10, 37 GPa in r²SCAN, 40 GPa in PBEsol, 18 GPa in LDA and 40 GPa in HSE06, so the constants d that involve it are uncertain.", "r²SCAN": -4.85, "PBEsol": -5.12, "LDA": -11.12, "HSE06": -4.17}, {"member": "Y", "note": "In LDA and HSE06 the polar cell lies 26 to 37% of the way from the pure phase to the tetragonal phase, so its piezoelectric constants can be far from an undistorted one's. Of two searches for the stress-free polar phase, before any neutral vacancy was added, the less distorted cell was kept, which lay 23% of the way to another phase or variant. The other, at 37%, was 10 meV per formula unit lower in r²SCAN+rVV10.", "r²SCAN": -2.15, "PBEsol": -2.24, "LDA": -0.64, "HSE06": -1.63}, {"member": "La", "note": "In r²SCAN, PBEsol, LDA and HSE06 the polar cell lies 27 to 30% of the way from the pure phase to the tetragonal phase, so its piezoelectric constants can be far from an undistorted one's. Of two searches for the stress-free polar phase, before any neutral vacancy was added, the less distorted cell was kept, which lay 24% of the way to another phase or variant. The other, at 34%, was 24 meV per formula unit lower in r²SCAN+rVV10.", "r²SCAN": -5.17, "PBEsol": -2.98, "LDA": -2.56, "HSE06": -2.64}]}, {"quantity": "the tetragonal phase's mean static permittivity", "methods_and_checks": ["DFT, for one domain at 0 K, from structures that the learned potential PET-MAD proposed. Each functional has its own relaxations. Against measurements, the static permittivity of stress-free cells in r²SCAN+rVV10 had errors of −31 to +145% (8 values) in HfO2 and its alloys and −11 to +27% (6 values) in ZrO2 and its alloys."], "members": [{"member": "Al", "note": "In every method the tetragonal cell has distorted with the cell's own period, and only 38 to 48% of the Hf and Zr that could have eight bonds keep them. That can halve its permittivity.", "r²SCAN+rVV10": 25.3, "r²SCAN": 26.0, "PBEsol": 27.7, "LDA": 27.4, "HSE06": 25.0}, {"member": "Y", "note": "In r²SCAN+rVV10, r²SCAN and PBEsol the tetragonal cell has distorted with the cell's own period, and only 43 to 62% of the Hf and Zr that could have eight bonds keep them. That can halve its permittivity. The other methods are in a less distorted form. In r²SCAN+rVV10 the tetragonal cell would deform if it were wholly free, so its permittivity is only that of a held cell. The other methods weren't tested for that. The tetragonal phase's ions don't respond linearly to fields of ±1 MV/cm in r²SCAN+rVV10, so its linear values may hold only for much smaller ones.", "PBEsol": 39.6, "LDA": 33.0}, {"member": "La", "note": "In every method the tetragonal cell has distorted with the cell's own period, and only 19 to 29% of the Hf and Zr that could have eight bonds keep them. That can halve its permittivity.", "r²SCAN+rVV10": 30.3, "r²SCAN": 30.4, "PBEsol": 32.5, "LDA": 28.1, "HSE06": 28.7}]}, {"quantity": "the monoclinic phase's mean static permittivity", "methods_and_checks": ["DFT, for one domain at 0 K, from structures that the learned potential PET-MAD proposed. Each functional has its own relaxations. Against measurements, the static permittivity of stress-free cells in r²SCAN+rVV10 had errors of −31 to +145% (8 values) in HfO2 and its alloys and −11 to +27% (6 values) in ZrO2 and its alloys."], "members": [{"member": "Al", "r²SCAN+rVV10": 16.7, "r²SCAN": 17.1, "PBEsol": 17.6, "LDA": 16.8, "HSE06": 16.6}, {"member": "Y", "r²SCAN+rVV10": 16.8, "r²SCAN": 17.2, "PBEsol": 17.7, "LDA": 16.8, "HSE06": 16.6}, {"member": "La", "r²SCAN+rVV10": 20.6, "r²SCAN": 21.4, "PBEsol": 21.4, "LDA": 20.5, "HSE06": 19.8}], "agreement": {"margin": 0.2, "all methods": {"on_each_member's_sign": {"agree": 3, "disagree": 0}, "on_each_pair's_order": {"agree": 2, "disagree": 0, "too_close_to_tell": 1}}, "r²SCAN against r²SCAN+rVV10": {"on_each_member's_sign": {"agree": 3, "disagree": 0}, "on_each_pair's_order": {"agree": 2, "disagree": 0, "too_close_to_tell": 1}, "mean_difference": 0.533, "mean_absolute_difference_as_percent_of_the_mean_size": 3.0, "mean_absolute_difference_in_changes_between_members_as_percent_of_their_mean_size": 10.3}, "PBEsol against r²SCAN+rVV10": {"on_each_member's_sign": {"agree": 3, "disagree": 0}, "on_each_pair's_order": {"agree": 2, "disagree": 0, "too_close_to_tell": 1}, "mean_difference": 0.867, "mean_absolute_difference_as_percent_of_the_mean_size": 4.8, "mean_absolute_difference_in_changes_between_members_as_percent_of_their_mean_size": 2.6}, "LDA against r²SCAN+rVV10": {"on_each_member's_sign": {"agree": 3, "disagree": 0}, "on_each_pair's_order": {"agree": 2, "disagree": 0, "too_close_to_tell": 1}, "mean_difference": 0.0, "mean_absolute_difference_as_percent_of_the_mean_size": 0.4, "mean_absolute_difference_in_changes_between_members_as_percent_of_their_mean_size": 5.1}, "HSE06 against r²SCAN+rVV10": {"on_each_member's_sign": {"agree": 3, "disagree": 0}, "on_each_pair's_order": {"agree": 2, "disagree": 0, "too_close_to_tell": 1}, "mean_difference": -0.367, "mean_absolute_difference_as_percent_of_the_mean_size": 2.0, "mean_absolute_difference_in_changes_between_members_as_percent_of_their_mean_size": 17.9}}}]}